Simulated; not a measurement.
{"series": "Be on W's site in different crystals", "what_changes": "the host, in order of its band gap", "about": "These values are gathered from the members' own records, and the series may have further members that aren't given here. A pair of members is compared in the methods that have both. The methods disagree on it if two put it in opposite orders, each by more than any stated margin, and it's otherwise too close to tell if one is within that margin. Signs are counted likewise. A percentage is null where the mean size is within the margin. Agreement between methods doesn't show that they're right.", "quantities": [{"quantity": "the acceptor level, at which it turns negative, in eV above the valence-band top", "methods_and_checks": ["Each member is one guest atom in a supercell at one k-point, corrected for the cell's size, and usually by a larger cell in r²SCAN, which in narrow gaps has four. With VASP its structures were searched for in PBEsol and relaxed in r²SCAN, with rVV10 where that is named. The hybrids HSE06 and DD-RSH-CAM, in our DFT code, start mainly from those and from each other's, and r²SCAN's levels are set against HSE06's band edges, so the three aren't independent. Spin–orbit coupling is left out. Where an element has several sites, members may be on different ones. A value that isn't settled is left out, and the members' own records have further doubts. On 104 measured levels r²SCAN was 14% of the gap off on average, which passed our mark. It missed on 3d metals on a site and in Ge. On 105 measured levels HSE06 was 13% of the gap off on average, which passed our mark. It missed on 3d metals on a site, on interstitials and in Ge. On 98 measured levels DD-RSH-CAM was 16% of the gap off on average, which passed our mark. It missed on 3d metals on a site, on interstitials, in Ge, on single acceptors, on interstitial hydrogen and on 3d metals. The tests of the method as it's run here weren't blind: the calculation, and our rules for which values count, were refined after results on those cases had been seen, though nothing was fitted to them. In earlier blind tests against measurement, all three passed our mark on hydrogen and missed it on single donors, and r²SCAN passed it on 3d metals and missed it on single acceptors. A level in the gap is never negative, so the tally of signs says nothing here."], "members": [{"member": "WSe2 (P6_3/mmc)", "r²SCAN+rVV10": 0.49, "HSE06": 0.41, "DD-RSH-CAM": 0.44}, {"member": "WS2 (P6_3/mmc)", "r²SCAN+rVV10": 0.38, "HSE06": 0.27, "DD-RSH-CAM": 0.29}], "agreement": {"margin": 0.05, "all methods": {"on_each_member's_sign": {"agree": 2, "disagree": 0}, "on_each_pair's_order": {"agree": 1, "disagree": 0}}, "HSE06 against r²SCAN+rVV10": {"on_each_member's_sign": {"agree": 2, "disagree": 0}, "on_each_pair's_order": {"agree": 1, "disagree": 0}, "mean_difference": -0.095, "mean_absolute_difference_as_percent_of_the_mean_size": 21.8, "mean_absolute_difference_in_changes_between_members_as_percent_of_their_mean_size": 27.3}, "DD-RSH-CAM against r²SCAN+rVV10": {"on_each_member's_sign": {"agree": 2, "disagree": 0}, "on_each_pair's_order": {"agree": 1, "disagree": 0}, "mean_difference": -0.07, "mean_absolute_difference_as_percent_of_the_mean_size": 16.1, "mean_absolute_difference_in_changes_between_members_as_percent_of_their_mean_size": 36.4}}}, {"quantity": "formation energy from the elements at 0 K, with the Fermi level in mid-gap, in eV", "methods_and_checks": ["The guest comes from its element at 0 K, and any atom that it replaces returns to its own, so no compound limits their chemical potentials. The Fermi level is in the middle of HSE06's gap, and each method has its own lowest charge there. The elements have r²SCAN's structures and magnetic orders in each method, but for weak moments and moves worth under 0.05 eV, and any change that r²SCAN found in a larger supercell is added in each. Unless it's noted otherwise, the r²SCAN and rev-vdW-DF2 values are VASP's, shifted by our DFT code's difference from it on single points in r²SCAN. The HSE06 value comes from the same code and supercells as its levels, with no dispersion forces. The rev-vdW-DF2 value comes from single points in VASP on r²SCAN's structures and spins, at each charge within 0.5 eV of the lowest in r²SCAN. HSE06's and rev-vdW-DF2's formation energies haven't been checked against measurements."], "members": [{"member": "WSe2 (P6_3/mmc)", "note": "HSE06's value rests on elemental W, and a hybrid is poorly suited to a metal with partly filled d bands.", "r²SCAN+rVV10": 3.58, "HSE06": 3.77, "rev-vdW-DF2": 3.42}, {"member": "WS2 (P6_3/mmc)", "note": "HSE06's value rests on elemental W, and a hybrid is poorly suited to a metal with partly filled d bands.", "r²SCAN+rVV10": 4.12, "HSE06": 4.32, "rev-vdW-DF2": 3.94}], "agreement": {"margin": 0.1, "all methods": {"on_each_member's_sign": {"agree": 2, "disagree": 0}, "on_each_pair's_order": {"agree": 1, "disagree": 0}}, "HSE06 against r²SCAN+rVV10": {"on_each_member's_sign": {"agree": 2, "disagree": 0}, "on_each_pair's_order": {"agree": 1, "disagree": 0}, "mean_difference": 0.195, "mean_absolute_difference_as_percent_of_the_mean_size": 5.1, "mean_absolute_difference_in_changes_between_members_as_percent_of_their_mean_size": 1.9}, "rev-vdW-DF2 against r²SCAN+rVV10": {"on_each_member's_sign": {"agree": 2, "disagree": 0}, "on_each_pair's_order": {"agree": 1, "disagree": 0}, "mean_difference": -0.17, "mean_absolute_difference_as_percent_of_the_mean_size": 4.4, "mean_absolute_difference_in_changes_between_members_as_percent_of_their_mean_size": 3.7}}}]}